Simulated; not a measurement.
{"formula": "V2C", "space_group": "Pbcn", "property": "relaxed structure and ground state", "method": {"name": "rev-vdW-DF2", "program": "VASP 6.6.1", "in_general": "The crystal is relaxed with density functional theory in VASP, a plane-wave PAW code, using rev-vdW-DF2, a nonlocal van der Waals functional, with spin. DFT starts from a learned potential's guess (PET-MAD or PET-OMat) where that lies near the starting structure, and from the starting structure too where the guess goes far. A few collinear magnetic orders are tried wherever a moment survives, and the relaxation keeps the starting symmetry unless such an order lowers it. All this is at 0 K, for perfectly ordered crystals, without zero-point energy, spin–orbit coupling or a Hubbard U. VASP gives the energies, forces and stresses, and our own optimiser moves the atoms and the cell, with the stress corrected for the finite cutoff."}, "values": {"volume_Å3_per_atom": 10.79, "density_g_per_cm3": 5.84, "formation_energy_eV_per_atom": -0.527, "band_gap_eV": 0.0, "magnetic_order": "none"}, "structure": {"cell": {"a": 4.52, "b": 5.719, "c": 5.009}, "sites": [["V", "8d", 0.244, 0.1176, 0.0762], ["C", "4c", 0, 0.3736, 0.25]], "relaxed_in": "rev-vdW-DF2", "starting_structure": "a measured one from the Crystallography Open Database", "before_relaxation": {"space_group": "Pbcn", "cell": {"a": 4.567, "b": 5.744, "c": 5.026}, "sites": [["V", "8d", 0.247, 0.132, 0.079], ["C", "4c", 0, 0.38, 0.25]]}}, "measured": ["Measured at an unlisted temperature: a = 4.567 Å, b = 5.744 Å and c = 5.026 Å (Dopovidi Akademii Nauk Ukrains'koi RSR, Seriya A: Fiziko-Matematichni Ta Tekhnichni Nauki 41, 387, 1979; COD 1533881). The relaxed volume is 1.8% smaller. In the measured cell, the relaxed fractional coordinates put every atom within 0.09 Å of its measured place."], "notes_on_the_results": {"notes": ["Relaxed V₂C: space group Pbcn, 12 atoms in the primitive cell, 10.79 Å³ per atom, 5.84 g/cm³", "Neighbours: V has 3 C (1 at 2.00, 1 at 2.01 and 1 at 2.03 Å) and 12 V at 2.69 to 2.93 Å. C has 6 V (2 at 2.00, 2 at 2.01 and 2 at 2.03 Å) [CV₆ octahedron].", "Formation energy: −0.527 eV per atom, from bcc V (space group Im-3m) and graphite (space group P6_3/mmc).", "Magnetism: no moments. No lower state came from starting with parallel or opposed spins.", "Band gap (rev-vdW-DF2): none, so it is a metal. The density of states at the Fermi level, averaged over about 0.1 eV, is 0.54 per eV per atom."]}, "run_times": {"this_calculation": ["VASP, rev-vdW-DF2 single point, 10 runs (12 atoms): from 61 s (36 k-points, spin-polarised, light settings) to 2.7 min (200 k-points, spin-polarised, light settings) on 16 vCPUs, summing to 19 min.", "The learned potential PET-OMat, finite-difference Hessian to precondition DFT's relaxation (12 atoms): 9 s on 4 vCPUs (AMD EPYC).", "VASP, rev-vdW-DF2 relaxation (12 atoms, 160 k-points, 4 steps): 5.3 min on 16 vCPUs (AMD EPYC).", "VASP, rev-vdW-DF2 single point with band energies (12 atoms, 350 k-points, bands at 180 k-points): 6.9 min on 16 vCPUs (AMD EPYC).", "Together these used 8.5 vCPU-hours."]}}